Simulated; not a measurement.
{"formula": "MgIr6Ga5", "space_group": "Cmmm", "property": "Bader charges", "method": {"name": "r²SCAN, with Bader's analysis of the density", "program": "our DFT code", "known_error": "In our tests on over 100 crystals, our DFT code's and VASP's mean charges of an element differed by 0.01 e in the median, and by about 0.3 e at most, in perchlorates, where our DFT code's match a calculation with all the electrons."}, "notes": ["Sites are numbered by element in the order of the structure's list, and are given only where an element's atoms differ by 0.05 e or more.", "A Bader charge is not an oxidation state: in a salt it's usually smaller, and in an alloy it also counts how the atoms share the space.", "Our own script averages the atoms' charges, and gives any maximum of the density on a bond between two like atoms of a non-metal or metalloid to those atoms.", "Electrons between the atoms, as in an electride, count as an atom's unless the density has a maximum there.", "The values leave out spin–orbit coupling."], "values": {"mean_charges_e": {"Mg": 1.64, "Ir": -1.0, "Ga": 0.88}, "charges_of_unlike_sites_e": {"Ir1": -1.09, "Ir2": -0.96, "Ga1": 0.88, "Ga2": 0.84, "Ga3": 0.91}, "mean_basin_volumes_Å3": {"Mg": 4.6, "Ir": 18.8, "Ga": 9.8}}, "structure": {"cell": {"a": 4.281, "b": 12.844, "c": 6.055}, "sites": [["Mg", "2a", 0, 0, 0], ["Ir", "4l", 0, 0.5, 0.259], ["Ir", "8n", 0, 0.1702, 0.2518], ["Ga", "2d", 0, 0, 0.5], ["Ga", "4i", 0, 0.3382, 0], ["Ga", "4j", 0, 0.3337, 0.5]], "relaxed_in": "r²SCAN", "starting_structure": "a calculated one from the Alexandria database"}, "ground_state": {"method": "r²SCAN", "program": "our DFT code", "energy_above_hull_meV_per_atom": 0, "magnetic_order": "none"}, "run_times": {"this_property": ["Our DFT code, r²SCAN single point with Bader charges (12 atoms, 540 k-points): 48 s on 4 vCPUs (AMD EPYC)."]}}